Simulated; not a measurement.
{"material": "PtBi₂ on Si(110)", "family": "metallic compounds on silicon and germanium", "design": {"semiconductor": "Si", "face": "(110)", "contact": "PtBi2"}, "name": "PtBi₂ on Si(110)", "semiconductor": "Si", "semiconductor_face": "(110)", "contact": "PtBi2", "contact_structure": "relaxed from COD 9012345", "contact_space_group": "Pa-3", "spin": "none, so any magnetic order is left out", "terminating_element": null, "segregated_element": null, "method": "Periodic cells of alternating semiconductor and contact, each with two interfaces and its own orientation of the contact, which takes the strain. The learned potential PET-MAD chose each cell's endings and arrangement. Our DFT code then relaxed all but the semiconductor's middle in r²SCAN (PAW, 480 eV). A barrier joins r²SCAN's Fermi level to the bulk's HSE06 band edges through the electrostatic potential in that middle, with spin–orbit coupling in the valence edge. It and the interface energy are means of the cell's two interfaces. The interface energy is against the bulk semiconductor and the strained contact, whose strain energy is the learned potential's, at the chemical potentials given, which are in the middle of any range that is left free, and against the pure element for any added atoms. That with no reservoir has each cell at the potentials that favour it least, of those that the two crystals allow. A relaxation has settled once its forces are under 0.12 eV/Å and the next step promises under 0.03 eV, or once they are under 0.35 eV/Å and two steps have gained under 0.03 eV.", "check_against_measurements": {"summary": "This method failed its comparison with measurements on such contacts. Against published barriers of 12 compound contacts on Si and Ge, half of them sputtered nitrides and most with one reading, it was 0.30 eV off (root mean square). The difference between two contacts was 0.36 eV off, which is worse than the 0.26 eV of predicting none, and had the right sign in only 7 of 18 pairs that differ by 0.2 eV or more. Three of the nitrides, including the worst miss, had an amorphous layer at the interface, which the calculation lacks, but it fails without them too. SiGe and interface energies are unchecked. So these values are this method's, and aren't known to be a real contact's.", "properties": {}}, "notes": ["every interface is clean and at 0 K; the search lets the outer 3 to 4 Å of each crystal mix, which for a reactive metal can take up most or all of the contact, as that may be only 11 Å thick", "the search is short and can miss the lowest arrangement, and the barriers have no image lowering or band bending", "the k-mesh is shifted to leave out the zone's centre, so states at a band's very edge aren't sampled; a negative barrier means that the Fermi level lies in the band, and its size is rough", "VASP supplied the band edges' small steps from the k-mesh to the true extrema, and the spin–orbit shift"], "caution": "Some of these results are doubtful; see the notes after them.", "electron_barrier_eV": 0.74, "hole_barrier_eV": 0.38, "hse06_band_gap_eV": 1.12, "interface_energy_J_per_m2": 0.59, "interface_energy_with_no_reservoir_J_per_m2": 0.71, "values_are": "means over the cells", "cells_without_a_result": 0, "barrier_standard_error_eV": 0.14, "barrier_standard_error_is": "from the 0.14 eV by which such a contact's cells usually scatter", "chemical_potentials_against_the_elements_eV": {"Si": 0.0, "Pt": -0.4, "Bi": -0.2}, "cells": [{"contact_face": "(110)", "contact_strains_percent": [-1.6, -1.6], "area_angstrom2": 62.8, "formula": "Bi23Pt14Si82", "electron_barrier_eV": 0.74, "hole_barrier_eV": 0.38, "interface_energy_J_per_m2": 0.59, "k_mesh": [4, 4, 1], "largest_force_eV_per_angstrom": 0.106, "relaxation_settled": true, "thickest_mixed_layer_angstrom": 2.4, "contact_atoms": 37, "contact_atoms_over_3.6_angstrom_from_the_semiconductors": 21, "structure_from_the_learned_potential": {"lattice_angstrom": [[3.846, 5.44, 0.0], [-7.693, 5.44, 0.0], [-2.549, -1.41, 40.993]], "species": ["Bi", "Pt", "Pt", "Bi", "Bi", "Bi", "Bi", "Bi", "Pt", "Pt", "Si", "Si", "Si", "Si", "Si", "Pt", "Si", "Si", "Si", "Si", "Si", "Si", "Si", "Si", "Si", "Si", "Si", "Si", "Si", "Si", "Si", "Si", "Si", "Si", "Si", "Si", "Si", "Si", "Si", "Si", "Si", "Si", "Si", "Si", "Si", "Si", "Si", "Si", "Si", "Si", "Si", "Si", "Si", "Si", "Si", "Si", "Si", "Si", "Si", "Si", "Si", "Si", "Si", "Si", "Si", "Si", "Si", "Si", "Si", "Si", "Si", "Si", "Si", "Si", "Si", "Si", "Si", "Si", "Si", "Si", "Si", "Si", "Si", "Si", "Si", "Si", "Si", "Si", "Si", "Si", "Si", "Si", "Pt", "Bi", "Pt", "Bi", "Pt", "Si", "Bi", "Bi", "Bi", "Pt", "Pt", "Bi", "Bi", "Bi", "Bi", "Bi", "Pt", "Pt", "Bi", "Bi", "Bi", "Bi", "Pt", "Pt", "Bi", "Bi", "Bi"], "cartesian_positions_angstrom": [[2.387, 5.442, -15.762], [-0.046, 4.146, -15.782], [-3.929, 6.902, -15.723], [-2.464, 2.826, -15.692], [1.302, 2.072, -14.45], [-2.462, 8.909, -14.403], [-0.492, 5.587, -13.461], [-3.478, 5.628, -13.29], [-3.674, 2.826, -13.13], [3.508, 5.434, -13.145], [2.253, 3.417, -12.296], [-1.559, 1.986, -12.087], [0.033, 3.814, -11.522], [-3.25, 9.638, -11.333], [-1.0, 8.796, -11.154], [-4.031, 7.304, -11.064], [1.887, 6.715, -9.807], [-1.869, 6.969, -9.79], [-4.027, 5.203, -9.777], [-0.07, 5.356, -9.708], [0.022, 0.061, -9.504], [-5.749, 6.821, -9.493], [-1.938, 2.66, -7.818], [-1.896, 8.145, -7.712], [-0.038, 4.071, -7.726], [-3.808, 4.094, -7.708], [-3.798, 9.538, -7.628], [1.942, 2.785, -7.645], [-1.911, 6.804, -5.774], [-5.766, 6.81, -5.761], [-1.934, 1.365, -5.812], [-3.835, 5.45, -5.775], [0.004, 0.021, -5.736], [-0.01, 5.426, -5.784], [-3.846, 4.08, -3.846], [-3.846, 9.519, -3.846], [0.0, 4.08, -3.846], [-1.923, 8.159, -3.846], [1.923, 2.72, -3.846], [-1.923, 2.72, -3.846], [-1.923, 6.8, -1.923], [-5.77, 6.8, -1.923], [-1.923, 1.36, -1.923], [-3.846, 5.44, -1.923], [0.0, 0.0, -1.923], [0.0, 5.44, -1.923], [-3.846, 4.08, 0.0], [-3.846, 9.519, 0.0], [0.0, 4.08, 0.0], [-1.923, 8.159, 0.0], [1.923, 2.72, 0.0], [-1.923, 2.72, 0.0], [-1.923, 6.8, 1.923], [-5.77, 6.8, 1.923], [-1.923, 1.36, 1.923], [-3.846, 5.44, 1.923], [0.0, 0.0, 1.923], [0.0, 5.44, 1.923], [-3.846, 4.08, 3.846], [-3.846, 9.519, 3.846], [0.0, 4.08, 3.846], [-1.923, 8.159, 3.846], [1.923, 2.72, 3.846], [-1.923, 2.72, 3.846], [-1.93, 6.796, 5.774], [-5.766, 6.81, 5.786], [-1.926, 1.355, 5.761], [-3.854, 5.432, 5.782], [0.006, 0.003, 5.774], [-0.007, 5.439, 5.755], [-0.007, 4.062, 7.655], [-1.932, 2.708, 7.684], [-3.837, 9.531, 7.706], [-3.863, 4.061, 7.711], [-1.942, 8.142, 7.712], [-5.758, 8.166, 7.726], [-0.024, 5.437, 9.552], [1.922, 6.756, 9.581], [-3.806, 10.898, 9.629], [-3.892, 5.413, 9.654], [-1.969, 6.765, 9.638], [-5.75, 6.848, 9.693], [-0.003, 4.01, 11.392], [-3.894, 3.963, 11.519], [-1.942, 2.674, 11.488], [-3.831, 9.615, 11.604], [-1.989, 8.085, 11.603], [-5.737, 8.19, 11.672], [0.083, 5.348, 13.273], [0.086, 0.346, 13.429], [-2.02, 1.429, 13.488], [-1.835, 6.635, 13.544], [-5.864, 7.284, 13.802], [-3.91, 4.908, 14.048], [-6.567, 5.4, 15.617], [0.038, 3.647, 15.35], [-2.648, 2.642, 15.45], [-0.892, 7.019, 15.788], [-3.564, 8.451, 14.817], [-1.261, 0.626, 16.833], [-2.913, 4.075, 17.852], [-2.354, 6.797, 17.635], [1.188, 4.061, 17.992], [-5.914, 4.088, 18.015], [-0.173, 6.133, 19.199], [-0.233, 2.077, 19.286], [-5.13, 7.254, 17.106], [-3.916, 6.702, 20.342], [-6.434, 5.465, 20.402], [-2.644, 2.783, 20.387], [-5.015, 9.524, 20.403], [-5.037, 3.414, 21.613], [-1.203, 4.77, 21.696], [-6.856, 6.804, 22.818], [1.252, 4.109, 22.805], [-2.617, 6.853, 22.875], [-2.169, 1.409, 22.81], [-4.06, 8.892, 24.069], [-4.057, 4.824, 24.08]]}, "structure_relaxed_in_r2scan": {"lattice_angstrom": [[3.846, 5.44, 0.0], [-7.693, 5.44, 0.0], [-2.447, -1.447, 41.051]], "species": ["Bi", "Pt", "Pt", "Bi", "Bi", "Bi", "Bi", "Bi", "Pt", "Pt", "Si", "Si", "Si", "Si", "Si", "Pt", "Si", "Si", "Si", "Si", "Si", "Si", "Si", "Si", "Si", "Si", "Si", "Si", "Si", "Si", "Si", "Si", "Si", "Si", "Si", "Si", "Si", "Si", "Si", "Si", "Si", "Si", "Si", "Si", "Si", "Si", "Si", "Si", "Si", "Si", "Si", "Si", "Si", "Si", "Si", "Si", "Si", "Si", "Si", "Si", "Si", "Si", "Si", "Si", "Si", "Si", "Si", "Si", "Si", "Si", "Si", "Si", "Si", "Si", "Si", "Si", "Si", "Si", "Si", "Si", "Si", "Si", "Si", "Si", "Si", "Si", "Si", "Si", "Si", "Si", "Si", "Si", "Pt", "Bi", "Pt", "Bi", "Pt", "Si", "Bi", "Bi", "Bi", "Pt", "Pt", "Bi", "Bi", "Bi", "Bi", "Bi", "Pt", "Pt", "Bi", "Bi", "Bi", "Bi", "Pt", "Pt", "Bi", "Bi", "Bi"], "cartesian_positions_angstrom": [[2.385, 5.381, -15.759], [-0.064, 4.113, -15.778], [-3.916, 6.863, -15.725], [-2.474, 2.763, -15.679], [1.302, 2.036, -14.408], [-2.468, 8.864, -14.398], [-0.499, 5.526, -13.432], [-3.499, 5.556, -13.291], [-3.694, 2.76, -13.138], [3.487, 5.401, -13.111], [2.234, 3.401, -12.254], [-1.588, 1.954, -12.044], [0.014, 3.757, -11.469], [-3.263, 9.634, -11.309], [-1.038, 8.712, -11.168], [-4.021, 7.276, -11.052], [1.858, 6.699, -9.774], [-1.873, 6.913, -9.749], [-4.058, 5.157, -9.783], [-0.082, 5.323, -9.674], [0.014, 0.079, -9.493], [-5.728, 6.795, -9.444], [-1.942, 2.655, -7.803], [-1.902, 8.132, -7.705], [-0.043, 4.061, -7.7], [-3.823, 4.07, -7.687], [-3.787, 9.543, -7.624], [1.948, 2.805, -7.641], [-1.912, 6.8, -5.765], [-5.759, 6.811, -5.764], [-1.936, 1.36, -5.807], [-3.836, 5.446, -5.776], [0.007, 0.023, -5.738], [-0.011, 5.423, -5.776], [-3.846, 4.08, -3.846], [-3.846, 9.519, -3.846], [0.0, 4.08, -3.846], [-1.923, 8.159, -3.846], [1.923, 2.72, -3.846], [-1.923, 2.72, -3.846], [-1.923, 6.8, -1.923], [-5.77, 6.8, -1.923], [-1.923, 1.36, -1.923], [-3.846, 5.44, -1.923], [0.0, 0.0, -1.923], [0.0, 5.44, -1.923], [-3.846, 4.08, 0.0], [-3.846, 9.519, 0.0], [0.0, 4.08, 0.0], [-1.923, 8.159, 0.0], [1.923, 2.72, 0.0], [-1.923, 2.72, 0.0], [-1.923, 6.8, 1.923], [-5.77, 6.8, 1.923], [-1.923, 1.36, 1.923], [-3.846, 5.44, 1.923], [0.0, 0.0, 1.923], [0.0, 5.44, 1.923], [-3.846, 4.08, 3.846], [-3.846, 9.519, 3.846], [0.0, 4.08, 3.846], [-1.923, 8.159, 3.846], [1.923, 2.72, 3.846], [-1.923, 2.72, 3.846], [-1.946, 6.798, 5.776], [-5.777, 6.809, 5.768], [-1.941, 1.362, 5.766], [-3.868, 5.428, 5.785], [-0.009, 0.014, 5.757], [-0.02, 5.445, 5.752], [-0.034, 4.081, 7.655], [-1.953, 2.713, 7.693], [-3.858, 9.544, 7.676], [-3.884, 4.063, 7.722], [-1.969, 8.148, 7.71], [-5.783, 8.189, 7.674], [-0.058, 5.452, 9.553], [1.89, 6.775, 9.6], [-3.833, 10.924, 9.579], [-3.921, 5.422, 9.655], [-1.999, 6.775, 9.636], [-5.777, 6.855, 9.598], [-0.059, 4.029, 11.395], [-3.946, 3.977, 11.537], [-1.992, 2.69, 11.517], [-3.872, 9.62, 11.532], [-2.027, 8.084, 11.604], [-5.777, 8.219, 11.517], [0.104, 5.377, 13.259], [0.067, 0.355, 13.353], [-2.021, 1.483, 13.546], [-1.854, 6.682, 13.62], [-5.726, 7.066, 13.484], [-3.841, 4.808, 14.122], [-6.403, 5.367, 15.546], [-0.198, 4.125, 15.647], [-2.614, 2.608, 15.571], [-0.846, 6.848, 15.928], [-3.753, 8.571, 14.634], [-1.086, 0.649, 16.818], [-2.958, 4.014, 17.994], [-2.32, 6.762, 17.845], [1.382, 4.039, 18.04], [-5.943, 4.092, 18.037], [-0.047, 6.083, 19.236], [-0.082, 2.052, 19.319], [-4.964, 7.248, 17.031], [-3.817, 6.69, 20.43], [-6.332, 5.441, 20.456], [-2.52, 2.711, 20.452], [-4.912, 9.488, 20.488], [-4.943, 3.384, 21.662], [-1.079, 4.712, 21.745], [-6.761, 6.74, 22.897], [1.35, 4.052, 22.887], [-2.507, 6.783, 22.928], [-2.06, 1.366, 22.872], [-3.948, 8.82, 24.136], [-3.936, 4.757, 24.156]]}}], "notes_on_the_results": {"notes": ["in its cell the two crystals have mixed, so the interface isn't abrupt: the barrier there is that of the mixed layer found, and not of the contact's own crystal and face, and the interface energy includes the heat of that reaction, as far as this thin cell and short search let it go", "the search could add or remove atoms at the chemical potentials given, as if from a reservoir, and the interface energy includes what that gained; had the two crystals been their only source, with pure elements left over, the same cells would give 0.71 J/m², or less if those elements reacted in turn"]}, "run_times": ["structure search with the learned potential PET-MAD (119 atoms): 625 s on 16 vCPUs (AMD EPYC).", "r²SCAN relaxation in our DFT code (119 atoms): 194 s on 16 vCPUs (Intel Xeon).", "r²SCAN single point in our DFT code (119 atoms): 408 s on 16 vCPUs (AMD EPYC)."]}